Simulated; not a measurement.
{"formula": "Cu2CdSnSe4", "space_group": "I-42m", "property": "core-level binding energy in X-ray photoemission", "of": {"line": "Cu 2p3/2"}, "method": {"name": "HSE06 without the valence electrons' spin–orbit coupling, with a core electron taken out of one atom in a supercell of 64 atoms, and the valence electrons relaxed (ΔSCF)", "program": "dft", "known_error": "In our tests without moments, this calculation in HSE06 put 15 measured lines of elements past Ti too low by 0.4 to 2.8 eV, so only differences between one element's crystals should be set against measurements."}, "notes": ["Counted from the valence band's top, an energy tells as much of that top as of the atom's charge, and a spectrum that is counted from the Fermi level would lie higher.", "The energies are the calculation's own, with no measured line to set their scale. In the supercell, the DFT code's search for a lower state of the electrons was off. Satellites, vibrations and surfaces are left out.", "The remaining notes are on the crystal's structure and ground state.", "r²SCAN puts Cu's and Ag's filled d levels too high, so such a compound's gap is typically 0.6 to 1.1 eV too narrow, and can close."], "caution": "Some of these results are doubtful; see the notes after them.", "structure": {"cell": {"a": 5.853, "c": 11.467}, "sites": [["Cu", "4d", 0, 0.5, 0.25], ["Cd", "2a", 0, 0, 0], ["Sn", "2b", 0, 0, 0.5], ["Se", "8i", 0.2441, 0.2441, 0.3595]], "relaxed_in": "r²SCAN", "starting_structure": "a measured one from the Crystallography Open Database"}, "values": {"binding_energy_from_the_valence_band_top_eV": null, "counted_from": "the valence band's top"}, "ground_state": {"method": "r²SCAN", "program": "dft", "energy_above_hull_meV_per_atom": 7, "magnetic_order": "none"}, "notes_on_the_results": {"notes": ["The hole leaves the supercell charged, and the permittivity with which that is corrected for couldn't be calculated. So the energies are too low, by up to about 1.5 eV in a supercell of the usual size, and aren't counted as this crystal's values. The range over the sites needs no such correction.", "These are the figures that aren't counted. Cu 929.43 eV.", "In HSE06 it has a gap of 0.6 eV on this calculation's k-points, where its ground state's own bands leave none. The zero is that of those few points."]}, "run_times": {"this_property": ["HSE06 single point (8 atoms, 128 k-points): 58 s on 16 vCPUs (AMD EPYC).", "HSE06 ΔSCF core-level binding energy from a ground state and a spin-polarised core-hole run (64 atoms, 9 k-points): 92 min on 32 vCPUs (Intel Xeon).", "r²SCAN single point, 2 runs (8 atoms): 11 s (72 k-points) and 14 s (128 k-points) on 4 vCPUs (AMD EPYC).", "r²SCAN ΔSCF core-level binding energy from a ground state and a spin-polarised core-hole run (64 atoms, 16 k-points): 5.3 min on 16 vCPUs (AMD EPYC).", "Together these used 51 vCPU-hours."]}}